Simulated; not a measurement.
{"formula": "BaLa2PtO5", "space_group": "P4/mbm", "property": "point defect", "of": {"defect": "Mn on Pt's site"}, "method": {"name": "HSE06 supercell at one k-point, with the atoms held where r²SCAN left them after a search in PBEsol, and corrected for its size", "program": "VASP 6.6.1, with our DFT code for the band gap and the permittivities, and pydefect 0.10.1 for the correction", "known_error": "Twelve levels of V to Ni in five semiconductors, none an oxide or halide, lay 0.2 eV too near the valence band on average and up to 0.75."}, "notes": ["Charges from +3 to −1 were calculated, in a supercell of 72 atoms whose images lie 11.4 Å apart. There, at one mean-value k-point, away from Γ, VASP relaxed 21 defect structures with PBEsol, and then, with r²SCAN, the best at each charge that the defect held. A relaxation stops, often at its first step in the second functional, once it is predicted to gain under 4 meV more in the first or 8 meV in the second, and that gain is counted. One that runs out of steps may have up to 50 meV left. The size correction (after Kumagai and Oba) uses a static permittivity of 27 to 31 by axis.", "Only the nearest neighbours are listed, so longer bonds may be left out.", "The remaining notes are on the crystal's structure and ground state.", "In our tests on compounds of Rh, Ir, Pd, Pt or Au with oxygen or a halogen, the gap in r²SCAN was typically 30 to 50% narrower than HSE06's, which may itself be too wide.", "With spin–orbit coupling a gap in r²SCAN is usually too narrow, so it needn't be nearer the real one than the gap without."], "caution": "Some of these results are doubtful; see the notes after them.", "structure": {"cell": {"a": 6.908, "c": 5.945}, "sites": [["Ba", "2a", 0, 0, 0], ["La", "4h", 0.1753, 0.6753, 0.5], ["Pt", "2d", 0, 0.5, 0], ["O", "2b", 0, 0, 0.5], ["O", "8k", 0.3586, 0.8586, 0.2464]], "relaxed_in": "r²SCAN", "starting_structure": "a measured one from the Crystallography Open Database"}, "values": {"stable_charges": null, "transition_levels": null}, "ground_state": {"method": "r²SCAN", "program": "our DFT code", "energy_above_hull_meV_per_atom": 0, "magnetic_order": "none"}, "notes_on_the_results": {"notes": ["The defect's levels aren't settled, since at a charge of +3 a run didn't finish or didn't settle. The study goes on without counting those runs of the defect, so none of the numbers below is settled. That leaves no calculated state at a charge of +3, though one there may be stable. It may lie far lower, so any formation energy below may be far too high, and any charge beyond those that were calculated is a guess.", "VASP then ran HSE06 on two of the defect's structures and on the perfect cell, with the atoms held. Those are the states that were stable in r²SCAN or might become so, with any other spin that lay lowest in PBEsol but that neither of the two could hold, and the hybrid hasn't tested any other charge. The valence-band top is the perfect cell's highest level, moved by r²SCAN's step from its k-point to the true top, and the gap of 3.7 eV is HSE06's by our DFT code. These values leave out spin–orbit coupling, which narrows the ground state's gap by 0.14 eV.", "As the Fermi level rises through the gap, the defect's charge goes from +1 to 0. (+1/0) lies 1.85 eV above the valence-band top and 1.82 eV below the conduction-band bottom.", "Counting from the valence-band top, the study from r²SCAN's energies, in the same gap, has (+1/0) at 1.77 eV.", "At a charge of +1, with four unpaired electrons and 97% of the atoms' spin on one Mn, it has 4 O at 1.88 Å, where Pt had 4 O at 2.01 Å. At a charge of 0, with three unpaired electrons and 97% of the atoms' spin on one Mn, it has 4 O at 1.90 Å, where Pt had 4 O at 2.01 Å.", "At a charge of +3 at least one starting structure didn't settle, or rearranged the whole cell, and is left out. Where Mn has a partly filled d or f shell, its levels are less sure, since its structures and spins come from semilocal functionals, and a hybrid too can misplace such a shell. Much of the conduction-band bottom lies on La, whose 4f levels r²SCAN misplaces, so the defect's levels are less sure than usual."]}, "run_times": {"this_property": ["Our DFT code, r²SCAN single point (18 atoms, 36 k-points): 10 s on 4 vCPUs (AMD EPYC).", "Our DFT code, HSE06 single point with band energies (18 atoms, 36 k-points, bands at 4 k-points): 2.1 min on 16 vCPUs (AMD EPYC).", "Our DFT code, r²SCAN single point with band energies (18 atoms, 5×5×5 k-mesh, bands at 4 k-points): 15 s on 4 vCPUs (AMD EPYC).", "Our DFT code, r²SCAN DFPT Γ-point phonons, permittivity and Born charges with their ground state (18 atoms, 36 k-points, further k-points of its own for the field's response): 43 s on 16 vCPUs (AMD EPYC).", "pydefect, finite-size charge corrections, 21 runs: 2 to 4 s each on 4 vCPUs, summing to 51 s.", "Its runs, timed or not, include those on the perfect crystal, and the semilocal search for the defect's structures."]}}